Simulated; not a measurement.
{"formula": "HfNb2Ir", "space_group": "F-43m", "property": "Bader charges", "method": {"name": "r²SCAN, with Bader's analysis of the density", "program": "our DFT code", "known_error": "In our tests on over 100 crystals, our DFT code's and VASP's mean charges of an element differed by 0.01 e in the median, and by about 0.3 e at most, in perchlorates, where our DFT code's match a calculation with all the electrons."}, "notes": ["Sites are numbered by element in the order of the structure's list, and are given only where an element's atoms differ by 0.05 e or more.", "A Bader charge is not an oxidation state: in a salt it's usually smaller, and in an alloy it also counts how the atoms share the space.", "Our own script averages the atoms' charges, and gives any maximum of the density on a bond between two like atoms of a non-metal or metalloid to those atoms.", "Electrons between the atoms, as in an electride, count as an atom's unless the density has a maximum there.", "The values leave out spin–orbit coupling."], "structure": {"cell": {"a": 6.518}, "sites": [["Hf", "4a", 0, 0, 0], ["Nb", "4b", 0.5, 0.5, 0.5], ["Nb", "4c", 0.25, 0.25, 0.25], ["Ir", "4d", 0.75, 0.75, 0.75]], "relaxed_in": "r²SCAN", "starting_structure": "a calculated one from the Open Quantum Materials Database"}, "values": {"mean_charges_e": {"Hf": 1.33, "Nb": 0.43, "Ir": -2.19}, "charges_of_unlike_sites_e": {"Nb1": 0.82, "Nb2": 0.04}, "mean_basin_volumes_Å3": {"Hf": 13.4, "Nb": 15.9, "Ir": 23.9}}, "ground_state": {"method": "r²SCAN", "program": "our DFT code", "energy_above_hull_meV_per_atom": 97, "magnetic_order": "none"}, "run_times": {"this_property": ["Our DFT code, r²SCAN single point with Bader charges (4 atoms, 15×15×15 k-mesh): 19 s on 4 vCPUs (AMD EPYC)."]}}